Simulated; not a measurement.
{"formula": "C12H20MgN2", "space_group": "P-1", "property": "Bader charges", "method": {"name": "r²SCAN+rVV10, with Bader's analysis of the density", "program": "our DFT code", "known_error": "In our tests on over 100 crystals, our DFT code's and VASP's mean charges of an element differed by 0.01 e in the median, and by about 0.3 e at most, in perchlorates, where our DFT code's match a calculation with all the electrons."}, "notes": ["Sites are numbered by element in the order of the structure's list, and are given only where an element's atoms differ by 0.05 e or more.", "A Bader charge is not an oxidation state: in a salt it's usually smaller, and in an alloy it also counts how the atoms share the space.", "Our own script averages the atoms' charges, and gives any maximum of the density on a bond between two like atoms of a non-metal or metalloid to those atoms."], "caution": "The crystal's structure or ground state is in some doubt; see the notes after the results.", "structure": {"cell": {"a": 8.403, "b": 8.74, "c": 9.28, "alpha": 88.78, "beta": 83.84, "gamma": 64.6}, "sites": [["N", "2i", 0.1282, 0.0398, 0.0919], ["N", "2i", 0.3239, 0.838, 0.8461], ["H", "2i", 0.0184, 0.7936, 0.453], ["H", "2i", 0.0412, 0.7609, 0.7587], ["H", "2i", 0.0776, 0.5817, 0.0206], ["H", "2i", 0.0811, 0.4744, 0.6676], ["H", "2i", 0.1628, 0.5784, 0.412], ["H", "2i", 0.1827, 0.4495, 0.1606], ["H", "2i", 0.215, 0.7414, 0.3357], ["H", "2i", 0.2081, 0.357, 0.8055], ["H", "2i", 0.2371, 0.2622, 0.6321], ["H", "2i", 0.2554, 0.602, 0.0908], ["H", "2i", 0.2431, 0.1539, 0.3878], ["H", "2i", 0.2478, 0.8713, 0.567], ["H", "2i", 0.284, 0.5905, 0.6821], ["H", "2i", 0.4047, 0.9517, 0.5905], ["H", "2i", 0.4365, 0.5025, 0.8124], ["H", "2i", 0.4267, 0.2991, 0.2669], ["H", "2i", 0.4685, 0.762, 0.4881], ["H", "2i", 0.5137, 0.8955, 0.2304], ["H", "2i", 0.4594, 0.2566, 0.0346], ["H", "2i", 0.513, 0.4857, 0.626], ["Mg", "2i", 0.0766, 0.0531, 0.8676], ["C", "2i", 0.007, 0.709, 0.2355], ["C", "2i", 0.0904, 0.1396, 0.2142], ["C", "2i", 0.1056, 0.7063, 0.3652], ["C", "2i", 0.137, 0.5802, 0.1205], ["C", "2i", 0.1379, 0.3474, 0.7156], ["C", "2i", 0.2384, 0.0949, 0.2884], ["C", "2i", 0.3076, 0.9301, 0.0883], ["C", "2i", 0.3774, 0.9612, 0.2081], ["C", "2i", 0.3861, 0.8358, 0.5837], ["C", "2i", 0.3999, 0.8272, 0.9627], ["C", "2i", 0.4147, 0.5687, 0.7101], ["C", "2i", 0.4345, 0.7334, 0.7198]], "relaxed_in": "r²SCAN+rVV10", "starting_structure": "a measured one from the Crystallography Open Database"}, "values": {"mean_charges_e": {"N": -1.46, "H": 0.01, "Mg": 1.67, "C": 0.09}, "charges_of_unlike_sites_e": {"N1": -1.51, "N2": -1.4, "H1": -0.03, "H2": 0.07, "H3": -0.02, "H4": -0.03, "H5": -0.04, "H6": -0.03, "H7": -0.01, "H8": -0.03, "H9": -0.04, "H10": -0.03, "H11": 0.06, "H12": 0.01, "H13": 0.01, "H14": 0.0, "H15": 0.01, "H16": 0.02, "H17": 0.02, "H18": 0.07, "H19": 0.08, "H20": 0.02, "C1": -0.43, "C2": 0.37, "C3": -0.03, "C4": -0.04, "C5": -0.02, "C6": -0.04, "C7": 0.36, "C8": -0.06, "C9": -0.02, "C10": 0.67, "C11": -0.02, "C12": 0.38}, "mean_basin_volumes_Å3": {"N": 14.9, "H": 7.2, "Mg": 6.4, "C": 10.2}}, "ground_state": {"method": "r²SCAN+rVV10", "program": "our DFT code", "energy_above_hull_meV_per_atom": 148, "magnetic_order": "none"}, "notes_on_the_results": {"notes": ["The remaining notes are on the crystal's structure and ground state.", "Its volume ends 6% smaller than in the measured structure from which it began. The calculation leaves out thermal and zero-point expansion.", "In our tests on crystals of molecules, so narrow a gap in r²SCAN+rVV10 was typically 25 to 40% narrower than HSE06's, which may itself be too narrow."]}, "run_times": {"this_property": ["Our DFT code, r²SCAN+rVV10 single point with Bader charges (70 atoms, 64 k-points): 42 s on 16 vCPUs (AMD EPYC)."]}}